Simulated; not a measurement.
{"formula": "FeNiPt2", "space_group": "Pmmm", "property": "magnetic ground state among collinear orders", "method": {"name": "r²SCAN", "program": "dft", "known_error": "On metals of V to Ni other than oxides and halides in our tests, it told rightly whether a magnet has a net moment or is an antiferromagnet in 82 of 96, made strong magnets' net moments 14% too large on average, and gave moments to 13 of 22 that have no magnetic order. Its competing phases and elements may have used any of our builds. Put on one zero, their energies agreed within 0.13 meV per atom in nine of ten, but about one magnetic run in fifty ended in another state."}, "notes": ["The moments are spins alone, and a site's is that within a sphere whose radius is about 0.4 of its atom's shortest bond.", "The values with spin–orbit coupling rest on a further run, with no atom moved and the spins started along c. All the others leave it out.", "Moments that are too large can reverse the polarisation's sign, as they do in iron.", "r²SCAN puts the magnetic metals Cr, Fe and Co too low in energy beside many of their compounds, so one that has been made can seem unstable, most of all where that element is among its competing phases.", "In our tests r²SCAN made most magnetic metals' net moments too large, a few by over half. A weak moment can be several times too large, and even a large one may not be real."], "caution": "Some of these results are doubtful; see the notes after them.", "structure": {"cell": {"a": 2.72, "b": 3.633, "c": 5.478}, "sites": [["Fe", "1a", 0, 0, 0], ["Ni", "1c", 0, 0, 0.5], ["Pt", "2t", 0.5, 0.5, 0.2536]], "relaxed_in": "r²SCAN", "starting_structure": "a calculated one from the Alexandria database"}, "values": {"magnetic_order": "ferromagnetic", "kind_of_order_is_decided_in_this_method": true, "net_moment_μB_per_formula_unit": 4.92, "magnetisation_T": 1.06, "site_moments_μB": {"Fe": 3.38, "Ni": 0.94, "Pt": 0.4}, "spin_polarisation_at_fermi_level_percent": -59, "with_spin_orbit": {"sizes_of_spin_moments_μB": {"Fe": 3.37, "Ni": 0.91, "Pt": 0.39}, "net_spin_moment_μB_per_formula_unit": 4.86}, "without_it_on_the_same_k_points": {"sizes_of_spin_moments_μB": {"Fe": 3.38, "Ni": 0.93, "Pt": 0.39}, "net_spin_moment_μB_per_formula_unit": 4.9}, "list_of_orders": [{"order": "parallel spins", "energy_meV_per_magnetic_atom": 0}, {"order": "spins opposed in none of the Fe–Fe pairs at 2.72 Å, half at 3.63 Å and none at 5.48 Å", "energy_meV_per_magnetic_atom": 38}, {"order": "spins opposed in none of the Fe–Fe pairs at 2.72 Å, all at 3.63 Å and none at 5.48 Å", "energy_meV_per_magnetic_atom": 47}, {"order": "spins opposed in all of the Fe–Fe pairs at 2.72 Å, none at 3.63 Å and none at 5.48 Å", "energy_meV_per_magnetic_atom": 53}]}, "ground_state": {"method": "r²SCAN", "program": "dft", "energy_above_hull_meV_per_atom": 38}, "notes_on_the_results": {"notes": ["By their coarse meshes of k-points, the list's energies can be several meV off.", "The polarisation is averaged over about 0.1 eV, and is negative since it favours the minority spin.", "The crystal lies 38 meV per atom above another structure of this formula, one from the Materials Project in space group P4/mmm.", "This is the lowest state found from 12 collinear starts. The list's distances and energies, per Fe or Ni atom, are from rougher runs with fewer k-points, on the structure relaxed from parallel spins. With the two compared states relaxed and with the full k-points, the best other state of short period (spins opposed in none of the pairs at 2.72 Å, all at 3.63 Å and none at 5.48 Å) lies 46 meV per Fe or Ni atom higher. An order that turns over less often, as with two layers up and two down, or unevenly, as with one spin in four, lies closer to parallel spins, at +38 meV per Fe or Ni atom in the rougher runs, but isn't counted as the best other state. The list leaves out further states, from +54 up."]}}